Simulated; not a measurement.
{"formula": "TiTaMoRu", "space_group": "P4mm", "property": "Mössbauer parameters", "of": {"nucleus": "99Ru"}, "method": {"name": "r²SCAN", "program": "dft", "known_error": "In our tests its isomer shifts missed 11 measured ones by 0.06 mm/s on average, of a range of 1.9."}, "notes": ["The parameters are for atoms at rest. Velocities are for the γ ray of 89.4 keV. The coupling is eQVzz, for the excited level's tabulated quadrupole moment Q of +231 mb (Stone, IAEA, INDC(NDS)-0833, 2021).", "The isomer shift is against Ru metal, from the density at the nucleus by a straight line that is fitted to the measured shifts of 11 sites. Four of those are complex ions, which we calculated in salts of our own choice. We haven't compared this nucleus's calculated couplings with measured ones.", "Spin–orbit coupling is left out, which can move the gradients at and beside Ta. In our tests it moved some heavy elements' by next to nothing, and Bi's in Bi₂Se₃ by over half."], "values": {"sites": {"Ru": {"isomer_shift_mm_per_s": -0.02, "quadrupole_coupling_mm_per_s": -0.43, "Vzz_1e21_V_per_m2": -5.6, "asymmetry": 0, "Vzz_axis": "along c"}}}, "structure": {"cell": {"a": 3.144, "c": 6.329}, "sites": [["Ti", "1a", 0, 0, 0], ["Ta", "1a", 0, 0, 0.4979], ["Mo", "1b", 0.5, 0.5, 0.7534], ["Ru", "1b", 0.5, 0.5, 0.2484]], "relaxed_in": "r²SCAN", "starting_structure": "a calculated one from the Alexandria database"}, "ground_state": {"method": "r²SCAN", "program": "dft", "energy_above_hull_meV_per_atom": 91, "magnetic_order": "none"}, "notes_on_the_results": {"notes": ["By Löwdin's projections, Ru's d orbitals hold 7.38 electrons, and dxy + dx²−y² − (dxz + dyz)/2 − dz² is −0.01, with z along the axis of Vzz. These counts move charge from anions to cations, so they compare only between sites with like neighbours, and to about 0.03 electron. A positive imbalance makes Vzz more positive, but uneven p orbitals, which aren't counted, often outweigh it."]}, "run_times": {"this_property": ["r²SCAN single point with electric field gradients (4 atoms, 15,552 k-points): 48 s on 16 vCPUs (Intel Xeon).", "r²SCAN single point with electric field gradients (4 atoms, 5,832 k-points): 35 s on 4 vCPUs (Intel Xeon).", "r²SCAN single point (4 atoms, 3,388 k-points): 37 s on 4 vCPUs (Intel Xeon).", "Together these used 18 vCPU-minutes."]}}